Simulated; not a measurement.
{"material": "amorphous Hf₀.₉Sr₀.₁O₁.₁₆N₀.₅ on GaN", "family": "amorphous insulators on GaN and silicon carbide", "design": {"channel": "GaN", "host": "Hf", "guest": "Sr", "share": 0.1, "nitrogen": 0.3}, "what": "one periodic stack of amorphous Hf₀.₉Sr₀.₁O₁.₁₆N₀.₅ and GaN(0001), with two interfaces", "formula": "Ga120Hf36Sr4H18N142O52", "method": "Quenched from the melt with the learned potential PET-MAD, and partly relaxed in r²SCAN with the channel's inner planes held. The barriers use this stack's line-up, HSE06 edges for the channel, and dielectric-dependent PBE0 edges for the vibrating glass. The channel is two mirrored halves, whose backs are capped with hydrogen and face each other across a gap.", "check_against_measurements": {"summary": "Barriers for holes were compared with 18 photoemission values from three groups, mostly of simple oxides on GaN. A change of insulator within one group's values was 0.63 eV off, against 1.03 eV for predicting no change, but among the metal oxides alone it was hardly better than predicting no change. Barriers for electrons failed the same check (1.6 eV off, no better than no change), and oxynitrides, the interface's own dipole and the other properties are unchecked.", "properties": {"barrier for holes": {"bar": "missed, with an error in a change of 0.63 eV, where 0.5 was allowed and predicting no change gives 1.03", "least_change_taken_as_resolved": "0.65 eV"}}, "failed": {"barrier for electrons": "an error in a change of 1.63 eV, against a bar of 0.50 and 1.60 for predicting no change"}}, "known_limit": "Against 12 measured cases on GaN and SiC, ten of this method's conduction edges were within about 0.8 eV, as often high as low. MgO's was about 3 eV too low, and that of an oxide of Al and Ti 1.5 eV too high. So a change in the barrier for electrons between insulators was no better than predicting none.", "caveats": ["By our own rule, a cell is partly crystallised if its cations' strongest Bragg peak is over half a perfect crystal's. Glassy ones have 0.15 to 0.4 of it, and some lie between.", "The hybrid's gaps of these glasses can miss those of real films by about 2 eV either way. Silica's is 9.9 eV against a measured 8.9 (Afanas'ev and Stesmans, 2000), and MgO's barriers on GaN are 2.3 eV for holes and 0.1 for electrons, against a measured 1.2 and 2.8 (Supardan and colleagues, 2019)."], "against_photoemission": "This very pair wasn't compared. In the check's HfO₂ on GaN, the barrier for holes is 0.31 eV above the median of 2 series of measurements (whose values span 1.3 eV). Nitrogen moves the valence edge, and this design may miss by another amount.", "quench_ps": 13.8, "partly_crystallised": false, "strongest_bragg_peak_of_the_cations": 0.249, "barriers_ev": {"electrons": 1.364, "holes": -0.297}, "r2scan_gap_at_one_k_point_ev": 1.983, "largest_force_left_ev_angstrom": 0.075, "structure_from_learned_potential": {"lattice_angstrom": [[9.567, 5.524, 0.0], [-9.567, 5.524, 0.0], [0.0, 0.0, 45.239]], "sites_fractional": [["Ga", 0.0001, 0.499, 0.6195], ["Ga", 0.1663, 0.8311, 0.6207], ["Ga", 0.9983, 0.9979, 0.6188], ["Ga", 0.1655, 0.3294, 0.6192], ["Ga", 0.3333, 0.6629, 0.6204], ["Ga", 0.3337, 0.1642, 0.6195], ["Ga", 0.4993, 0.4976, 0.6197], ["Ga", 0.6642, 0.8295, 0.6213], ["Ga", 0.4993, 0.9976, 0.6194], ["Ga", 0.6638, 0.3298, 0.62], ["Ga", 0.8316, 0.6648, 0.6202], ["Ga", 0.8299, 0.1653, 0.6206], ["N", 0.1671, 0.6654, 0.6062], ["N", 0.3322, 0.996, 0.6062], ["N", 0.1651, 0.163, 0.6055], ["N", 0.331, 0.4968, 0.6054], ["N", 0.4989, 0.8305, 0.6061], ["N", 0.4996, 0.3308, 0.6059], ["N", 0.6665, 0.6661, 0.6054], ["N", 0.8312, 0.9983, 0.6066], ["N", 0.6647, 0.1647, 0.6058], ["N", 0.8315, 0.4971, 0.6062], ["N", 0.9999, 0.8319, 0.6063], ["N", 0.9982, 0.3307, 0.6067], ["Ga", 0.1671, 0.6668, 0.5629], ["Ga", 0.3331, 0.9992, 0.5628], ["Ga", 0.1666, 0.1663, 0.5624], ["Ga", 0.3333, 0.4999, 0.5626], ["Ga", 0.5001, 0.8327, 0.5629], ["Ga", 0.5002, 0.3333, 0.5627], ["Ga", 0.6668, 0.6669, 0.5628], ["Ga", 0.8326, 0.9995, 0.563], ["Ga", 0.6666, 0.1666, 0.5627], ["Ga", 0.8329, 0.4997, 0.5629], ["Ga", 0.0, 0.833, 0.5628], ["Ga", 0.9997, 0.3328, 0.5629], ["N", 0.0, 0.5, 0.5487], ["N", 0.1667, 0.8333, 0.5487], ["N", 0.0, 0.0, 0.5487], ["N", 0.1667, 0.3333, 0.5487], ["N", 0.3333, 0.6667, 0.5487], ["N", 0.3333, 0.1667, 0.5487], ["N", 0.5, 0.5, 0.5487], ["N", 0.6667, 0.8333, 0.5487], ["N", 0.5, 0.0, 0.5487], ["N", 0.6667, 0.3333, 0.5487], ["N", 0.8333, 0.6667, 0.5487], ["N", 0.8333, 0.1667, 0.5487], ["Ga", 0.0, 0.5, 0.5054], ["Ga", 0.1667, 0.8333, 0.5054], ["Ga", 0.0, 0.0, 0.5054], ["Ga", 0.1667, 0.3333, 0.5054], ["Ga", 0.3333, 0.6667, 0.5054], ["Ga", 0.3333, 0.1667, 0.5054], ["Ga", 0.5, 0.5, 0.5054], ["Ga", 0.6667, 0.8333, 0.5054], ["Ga", 0.5, 0.0, 0.5054], ["Ga", 0.6667, 0.3333, 0.5054], ["Ga", 0.8333, 0.6667, 0.5054], ["Ga", 0.8333, 0.1667, 0.5054], ["N", 0.1667, 0.6667, 0.4912], ["N", 0.3333, 1.0, 0.4912], ["N", 0.1667, 0.1667, 0.4912], ["N", 0.3333, 0.5, 0.4912], ["N", 0.5, 0.8333, 0.4912], ["N", 0.5, 0.3333, 0.4912], ["N", 0.6667, 0.6667, 0.4912], ["N", 0.8333, 1.0, 0.4912], ["N", 0.6667, 0.1667, 0.4912], ["N", 0.8333, 0.5, 0.4912], ["N", 0.0, 0.8333, 0.4912], ["N", 1.0, 0.3333, 0.4912], ["Ga", 0.1667, 0.6667, 0.448], ["Ga", 0.3333, 1.0, 0.448], ["Ga", 0.1667, 0.1667, 0.448], ["Ga", 0.3333, 0.5, 0.448], ["Ga", 0.5, 0.8333, 0.448], ["Ga", 0.5, 0.3333, 0.448], ["Ga", 0.6667, 0.6667, 0.448], ["Ga", 0.8333, 1.0, 0.448], ["Ga", 0.6667, 0.1667, 0.448], ["Ga", 0.8333, 0.5, 0.448], ["Ga", 0.0, 0.8333, 0.448], ["Ga", 1.0, 0.3333, 0.448], ["N", 0.0, 0.5, 0.4338], ["N", 0.1667, 0.8333, 0.4338], ["N", 0.0, 0.0, 0.4338], ["N", 0.1667, 0.3333, 0.4338], ["N", 0.3333, 0.6667, 0.4338], ["N", 0.3333, 0.1667, 0.4338], ["N", 0.5, 0.5, 0.4338], ["N", 0.6667, 0.8333, 0.4338], ["N", 0.5, 0.0, 0.4338], ["N", 0.6667, 0.3333, 0.4338], ["N", 0.8333, 0.6667, 0.4338], ["N", 0.8333, 0.1667, 0.4338], ["Ga", 0.0, 0.5, 0.3906], ["Ga", 0.1667, 0.8333, 0.3906], ["Ga", 0.0, 0.0, 0.3906], ["Ga", 0.1667, 0.3333, 0.3906], ["Ga", 0.3333, 0.6667, 0.3906], ["Ga", 0.3333, 0.1667, 0.3906], ["Ga", 0.5, 0.5, 0.3906], ["Ga", 0.6667, 0.8333, 0.3906], ["Ga", 0.5, 0.0, 0.3906], ["Ga", 0.6667, 0.3333, 0.3906], ["Ga", 0.8333, 0.6667, 0.3906], ["Ga", 0.8333, 0.1667, 0.3906], ["N", 0.1667, 0.6667, 0.3764], ["N", 0.3333, 1.0, 0.3764], ["N", 0.1667, 0.1667, 0.3764], ["N", 0.3333, 0.5, 0.3764], ["N", 0.5, 0.8333, 0.3764], ["N", 0.5, 0.3333, 0.3764], ["N", 0.6667, 0.6667, 0.3764], ["N", 0.8333, 1.0, 0.3764], ["N", 0.6667, 0.1667, 0.3764], ["N", 0.8333, 0.5, 0.3764], ["N", 0.0, 0.8333, 0.3764], ["N", 1.0, 0.3333, 0.3764], ["H", 0.3333, 1.0, 0.3539], ["H", 0.1667, 0.1667, 0.3539], ["H", 0.3333, 0.5, 0.3539], ["H", 0.5, 0.8333, 0.3539], ["H", 0.6667, 0.6667, 0.3539], ["H", 0.6667, 0.1667, 0.3539], ["H", 0.8333, 0.5, 0.3539], ["H", 0.0, 0.8333, 0.3539], ["H", 1.0, 0.3333, 0.3539], ["Ga", 0.0008, 0.5053, 0.9966], ["Ga", 0.1629, 0.8419, 0.0004], ["Ga", 0.9933, 0.0089, 0.0045], ["Ga", 0.1622, 0.3343, 0.0121], ["Ga", 0.334, 0.6789, 0.9992], ["Ga", 0.3316, 0.1732, 0.0008], ["Ga", 0.5043, 0.505, 0.9986], ["Ga", 0.6651, 0.839, 0.0002], ["Ga", 0.5002, 0.0073, 0.0002], ["Ga", 0.6677, 0.3396, 0.9975], ["Ga", 0.8314, 0.6717, 0.9972], ["Ga", 0.8293, 0.1721, 0.9997], ["N", 0.1651, 0.6736, 0.013], ["N", 0.3322, 0.0058, 0.0141], ["N", 0.1662, 0.1693, 0.0173], ["N", 0.3326, 0.5053, 0.0124], ["N", 0.4994, 0.8392, 0.0144], ["N", 0.5007, 0.3379, 0.0134], ["N", 0.6652, 0.6724, 0.0135], ["N", 0.8261, 0.006, 0.0155], ["N", 0.6655, 0.1738, 0.0139], ["N", 0.8346, 0.506, 0.0126], ["N", 0.9946, 0.839, 0.0141], ["N", 0.9955, 0.3365, 0.0149], ["Ga", 0.1659, 0.667, 0.0567], ["Ga", 0.3335, 0.0002, 0.0574], ["Ga", 0.1674, 0.1646, 0.0601], ["Ga", 0.3375, 0.5044, 0.0581], ["Ga", 0.5005, 0.8346, 0.0574], ["Ga", 0.5013, 0.3341, 0.0569], ["Ga", 0.6677, 0.6679, 0.0568], ["Ga", 0.8312, 0.0006, 0.0582], ["Ga", 0.6661, 0.168, 0.0571], ["Ga", 0.8332, 0.5008, 0.0561], ["Ga", 0.9985, 0.8322, 0.0574], ["Ga", 0.9954, 0.3337, 0.0586], ["N", 0.0, 0.5, 0.0716], ["N", 0.1667, 0.8333, 0.0716], ["N", 0.0, 0.0, 0.0716], ["N", 0.1667, 0.3333, 0.0716], ["N", 0.3333, 0.6667, 0.0716], ["N", 0.3333, 0.1667, 0.0716], ["N", 0.5, 0.5, 0.0716], ["N", 0.6667, 0.8333, 0.0716], ["N", 0.5, 0.0, 0.0716], ["N", 0.6667, 0.3333, 0.0716], ["N", 0.8333, 0.6667, 0.0716], ["N", 0.8333, 0.1667, 0.0716], ["Ga", 0.0, 0.5, 0.1148], ["Ga", 0.1667, 0.8333, 0.1148], ["Ga", 0.0, 0.0, 0.1148], ["Ga", 0.1667, 0.3333, 0.1148], ["Ga", 0.3333, 0.6667, 0.1148], ["Ga", 0.3333, 0.1667, 0.1148], ["Ga", 0.5, 0.5, 0.1148], ["Ga", 0.6667, 0.8333, 0.1148], ["Ga", 0.5, 0.0, 0.1148], ["Ga", 0.6667, 0.3333, 0.1148], ["Ga", 0.8333, 0.6667, 0.1148], ["Ga", 0.8333, 0.1667, 0.1148], ["N", 0.1667, 0.6667, 0.129], ["N", 0.3333, 1.0, 0.129], ["N", 0.1667, 0.1667, 0.129], ["N", 0.3333, 0.5, 0.129], ["N", 0.5, 0.8333, 0.129], ["N", 0.5, 0.3333, 0.129], ["N", 0.6667, 0.6667, 0.129], ["N", 0.8333, 1.0, 0.129], ["N", 0.6667, 0.1667, 0.129], ["N", 0.8333, 0.5, 0.129], ["N", 0.0, 0.8333, 0.129], ["N", 1.0, 0.3333, 0.129], ["Ga", 0.1667, 0.6667, 0.1722], ["Ga", 0.3333, 1.0, 0.1722], ["Ga", 0.1667, 0.1667, 0.1722], ["Ga", 0.3333, 0.5, 0.1722], ["Ga", 0.5, 0.8333, 0.1722], ["Ga", 0.5, 0.3333, 0.1722], ["Ga", 0.6667, 0.6667, 0.1722], ["Ga", 0.8333, 1.0, 0.1722], ["Ga", 0.6667, 0.1667, 0.1722], ["Ga", 0.8333, 0.5, 0.1722], ["Ga", 0.0, 0.8333, 0.1722], ["Ga", 1.0, 0.3333, 0.1722], ["N", 0.0, 0.5, 0.1864], ["N", 0.1667, 0.8333, 0.1864], ["N", 0.0, 0.0, 0.1864], ["N", 0.1667, 0.3333, 0.1864], ["N", 0.3333, 0.6667, 0.1864], ["N", 0.3333, 0.1667, 0.1864], ["N", 0.5, 0.5, 0.1864], ["N", 0.6667, 0.8333, 0.1864], ["N", 0.5, 0.0, 0.1864], ["N", 0.6667, 0.3333, 0.1864], ["N", 0.8333, 0.6667, 0.1864], ["N", 0.8333, 0.1667, 0.1864], ["Ga", 0.0, 0.5, 0.2296], ["Ga", 0.1667, 0.8333, 0.2296], ["Ga", 0.0, 0.0, 0.2296], ["Ga", 0.1667, 0.3333, 0.2296], ["Ga", 0.3333, 0.6667, 0.2296], ["Ga", 0.3333, 0.1667, 0.2296], ["Ga", 0.5, 0.5, 0.2296], ["Ga", 0.6667, 0.8333, 0.2296], ["Ga", 0.5, 0.0, 0.2296], ["Ga", 0.6667, 0.3333, 0.2296], ["Ga", 0.8333, 0.6667, 0.2296], ["Ga", 0.8333, 0.1667, 0.2296], ["N", 0.1667, 0.6667, 0.2438], ["N", 0.3333, 1.0, 0.2438], ["N", 0.1667, 0.1667, 0.2438], ["N", 0.3333, 0.5, 0.2438], ["N", 0.5, 0.8333, 0.2438], ["N", 0.5, 0.3333, 0.2438], ["N", 0.6667, 0.6667, 0.2438], ["N", 0.8333, 1.0, 0.2438], ["N", 0.6667, 0.1667, 0.2438], ["N", 0.8333, 0.5, 0.2438], ["N", 0.0, 0.8333, 0.2438], ["N", 1.0, 0.3333, 0.2438], ["H", 0.3333, 1.0, 0.2663], ["H", 0.1667, 0.1667, 0.2663], ["H", 0.3333, 0.5, 0.2663], ["H", 0.5, 0.8333, 0.2663], ["H", 0.6667, 0.6667, 0.2663], ["H", 0.6667, 0.1667, 0.2663], ["H", 0.8333, 0.5, 0.2663], ["H", 0.0, 0.8333, 0.2663], ["H", 1.0, 0.3333, 0.2663], ["N", 0.1778, 0.5061, 0.7148], ["N", 0.0708, 0.901, 0.8506], ["Hf", 0.6803, 0.8354, 0.8707], ["O", 0.1458, 0.8662, 0.9598], ["O", 0.2901, 0.261, 0.8007], ["Hf", 0.7434, 0.6158, 0.8101], ["O", 0.3885, 0.1256, 0.8303], ["Hf", 0.4959, 0.2573, 0.7952], ["O", 0.5686, 0.6125, 0.7889], ["N", 0.2753, 0.5373, 0.9002], ["N", 0.9667, 0.1334, 0.7222], ["O", 0.6593, 0.997, 0.7086], ["O", 0.1393, 0.7624, 0.763], ["O", 0.6741, 0.32, 0.6619], ["Hf", 0.8342, 0.0181, 0.6869], ["O", 0.3707, 0.8918, 0.9073], ["O", 0.8132, 0.154, 0.6616], ["O", 0.4764, 0.1069, 0.7172], ["N", 0.1488, 0.9972, 0.7168], ["O", 0.7868, 0.4773, 0.9078], ["Hf", 0.197, 0.0414, 0.813], ["O", 0.828, 0.3681, 0.8477], ["Hf", 0.6576, 0.5501, 0.9289], ["N", 0.3141, 0.0743, 0.7722], ["N", 0.5168, 0.4133, 0.8932], ["O", 0.2829, 0.3086, 0.7132], ["Hf", 0.8213, 0.023, 0.9341], ["N", 0.8291, 0.728, 0.7642], ["Hf", 0.7857, 0.1718, 0.8657], ["Hf", 0.6118, 0.5417, 0.7491], ["N", 0.9387, 0.2875, 0.8967], ["Hf", 0.8434, 0.3547, 0.8036], ["O", 0.5958, 0.4202, 0.8266], ["O", 0.2458, 0.3994, 0.8513], ["N", 0.4974, 0.5053, 0.6608], ["Hf", 0.1445, 0.324, 0.812], ["O", 0.7213, 0.4665, 0.7752], ["Hf", 0.9994, 0.8214, 0.6882], ["O", 0.2187, 0.8029, 0.8258], ["O", 0.4537, 0.3518, 0.7578], ["O", 0.2925, 0.174, 0.9611], ["Hf", 0.0616, 0.0408, 0.8752], ["Hf", 0.421, 0.5245, 0.8757], ["O", 0.6999, 0.5215, 0.7123], ["O", 0.675, 0.8746, 0.9591], ["Sr", 0.2549, 0.4356, 0.9464], ["Hf", 0.166, 0.6556, 0.6879], ["N", 0.6621, 0.83, 0.6639], ["Hf", 0.668, 0.4021, 0.8691], ["Hf", 0.8315, 0.4887, 0.6847], ["O", 0.1492, 0.8145, 0.6622], ["N", 0.67, 0.973, 0.902], ["Hf", 0.4946, 0.8376, 0.6847], ["Hf", 0.8491, 0.3572, 0.9333], ["Hf", 0.1091, 0.4543, 0.8732], ["Hf", 0.3299, 0.4792, 0.6834], ["O", 0.5, 0.4987, 0.9579], ["Hf", 0.9332, 0.6245, 0.7557], ["Sr", 0.1535, 0.6975, 0.9276], ["Hf", 0.296, 0.9604, 0.7358], ["Hf", 0.328, 0.5625, 0.7484], ["Hf", 0.6388, 0.162, 0.6919], ["O", 0.6289, 0.6878, 0.9023], ["Hf", 0.6575, 0.6543, 0.6833], ["N", 0.9924, 0.6556, 0.7112], ["O", 0.7436, 0.9327, 0.779], ["O", 0.3305, 0.8093, 0.7129], ["O", 0.9987, 0.0012, 0.6623], ["O", 0.945, 0.9564, 0.9132], ["O", 0.3217, 0.1495, 0.6595], ["N", 0.3766, 0.7102, 0.781], ["O", 0.6563, 0.9742, 0.8347], ["O", 0.9948, 0.062, 0.9649], ["Hf", 0.1849, 0.1512, 0.6845], ["N", 0.9192, 0.2239, 0.8161], ["O", 0.1744, 0.3141, 0.6605], ["O", 0.8225, 0.3228, 0.7116], ["O", 0.0973, 0.1399, 0.8359], ["O", 0.7587, 0.8008, 0.8269], ["O", 0.2189, 0.0949, 0.9041], ["O", 0.8349, 0.8407, 0.7083], ["O", 0.1145, 0.4979, 0.8233], ["O", 0.6213, 0.196, 0.8794], ["O", 0.6717, 0.3398, 0.9563], ["O", 0.6499, 0.2131, 0.7963], ["Sr", 0.4307, 0.954, 0.8562], ["O", 0.8099, 0.6694, 0.9572], ["Hf", 0.187, 0.6676, 0.7959], ["Hf", 0.2307, 0.2068, 0.7554], ["N", 0.8324, 0.6611, 0.6622], ["O", 0.0767, 0.6169, 0.8786], ["O", 0.9648, 0.448, 0.7655], ["O", 0.8713, 0.0252, 0.8626], ["N", 0.4959, 0.7028, 0.849], ["Hf", 0.8878, 0.9339, 0.7516], ["Hf", 0.016, 0.6999, 0.8482], ["Hf", 0.4939, 0.8646, 0.9335], ["O", 0.5097, 0.9971, 0.6613], ["O", 0.9438, 0.6103, 0.8066], ["O", 0.0018, 0.51, 0.6611], ["N", 0.0374, 0.0453, 0.7824], ["N", 0.4948, 0.6107, 0.7192], ["N", 0.3295, 0.658, 0.6631], ["Hf", 0.8793, 0.0234, 0.8153], ["O", 0.3524, 0.6936, 0.9581], ["Sr", 0.4624, 0.1675, 0.9239], ["O", 0.822, 0.1793, 0.9579], ["Hf", 0.009, 0.3357, 0.7336], ["Hf", 0.5621, 0.7797, 0.8066], ["Hf", 0.1221, 0.0149, 0.9424], ["N", 0.0135, 0.4818, 0.9563], ["N", 0.1771, 0.3724, 0.7659], ["O", 0.5012, 0.0086, 0.9595], ["O", 0.8073, 0.6142, 0.854]]}, "structure_after_r2scan": {"lattice_angstrom": [[9.567, 5.524, 0.0], [-9.567, 5.524, 0.0], [0.0, 0.0, 45.239]], "sites_fractional": [["Ga", 0.0022, 0.4972, 0.6197], ["Ga", 0.168, 0.829, 0.6209], ["Ga", 0.0002, 0.9961, 0.6191], ["Ga", 0.1672, 0.3271, 0.6193], ["Ga", 0.3347, 0.6608, 0.6208], ["Ga", 0.3351, 0.1624, 0.6196], ["Ga", 0.5013, 0.4961, 0.62], ["Ga", 0.6662, 0.8277, 0.6216], ["Ga", 0.5011, 0.9961, 0.6196], ["Ga", 0.6655, 0.3277, 0.6203], ["Ga", 0.8336, 0.6625, 0.6206], ["Ga", 0.8317, 0.1631, 0.6208], ["N", 0.1686, 0.6637, 0.6061], ["N", 0.3339, 0.9943, 0.6062], ["N", 0.1667, 0.1612, 0.6054], ["N", 0.3324, 0.4947, 0.6055], ["N", 0.5006, 0.8292, 0.6062], ["N", 0.5013, 0.3289, 0.6059], ["N", 0.6686, 0.6645, 0.6055], ["N", 0.8333, 0.9967, 0.6066], ["N", 0.6665, 0.163, 0.6059], ["N", 0.8334, 0.4947, 0.6063], ["N", 0.0019, 0.8303, 0.6064], ["N", 1.0, 0.3289, 0.6067], ["Ga", 0.1674, 0.6666, 0.5631], ["Ga", 0.3333, 0.9989, 0.563], ["Ga", 0.1667, 0.1661, 0.5626], ["Ga", 0.3334, 0.4998, 0.5628], ["Ga", 0.5002, 0.8325, 0.5632], ["Ga", 0.5005, 0.3332, 0.5629], ["Ga", 0.6671, 0.6669, 0.563], ["Ga", 0.8328, 0.9992, 0.5633], ["Ga", 0.6667, 0.1664, 0.5629], ["Ga", 0.8331, 0.4994, 0.5631], ["Ga", 0.0002, 0.8327, 0.5631], ["Ga", 0.9999, 0.3327, 0.5631], ["N", 0.0, 0.5, 0.5487], ["N", 0.1667, 0.8333, 0.5487], ["N", 0.0, 0.0, 0.5487], ["N", 0.1667, 0.3333, 0.5487], ["N", 0.3333, 0.6667, 0.5487], ["N", 0.3333, 0.1667, 0.5487], ["N", 0.5, 0.5, 0.5487], ["N", 0.6667, 0.8333, 0.5487], ["N", 0.5, 0.0, 0.5487], ["N", 0.6667, 0.3333, 0.5487], ["N", 0.8333, 0.6667, 0.5487], ["N", 0.8333, 0.1667, 0.5487], ["Ga", 0.0, 0.5, 0.5054], ["Ga", 0.1667, 0.8333, 0.5054], ["Ga", 0.0, 0.0, 0.5054], ["Ga", 0.1667, 0.3333, 0.5054], ["Ga", 0.3333, 0.6667, 0.5054], ["Ga", 0.3333, 0.1667, 0.5054], ["Ga", 0.5, 0.5, 0.5054], ["Ga", 0.6667, 0.8333, 0.5054], ["Ga", 0.5, 0.0, 0.5054], ["Ga", 0.6667, 0.3333, 0.5054], ["Ga", 0.8333, 0.6667, 0.5054], ["Ga", 0.8333, 0.1667, 0.5054], ["N", 0.1667, 0.6667, 0.4912], ["N", 0.3333, 1.0, 0.4912], ["N", 0.1667, 0.1667, 0.4912], ["N", 0.3333, 0.5, 0.4912], ["N", 0.5, 0.8333, 0.4912], ["N", 0.5, 0.3333, 0.4912], ["N", 0.6667, 0.6667, 0.4912], ["N", 0.8333, 1.0, 0.4912], ["N", 0.6667, 0.1667, 0.4912], ["N", 0.8333, 0.5, 0.4912], ["N", 0.0, 0.8333, 0.4912], ["N", 1.0, 0.3333, 0.4912], ["Ga", 0.1667, 0.6667, 0.448], ["Ga", 0.3333, 1.0, 0.448], ["Ga", 0.1667, 0.1667, 0.448], ["Ga", 0.3333, 0.5, 0.448], ["Ga", 0.5, 0.8333, 0.448], ["Ga", 0.5, 0.3333, 0.448], ["Ga", 0.6667, 0.6667, 0.448], ["Ga", 0.8333, 1.0, 0.448], ["Ga", 0.6667, 0.1667, 0.448], ["Ga", 0.8333, 0.5, 0.448], ["Ga", 0.0, 0.8333, 0.448], ["Ga", 1.0, 0.3333, 0.448], ["N", 0.0, 0.5, 0.4338], ["N", 0.1667, 0.8333, 0.4338], ["N", 0.0, 0.0, 0.4338], ["N", 0.1667, 0.3333, 0.4338], ["N", 0.3333, 0.6667, 0.4338], ["N", 0.3333, 0.1667, 0.4338], ["N", 0.5, 0.5, 0.4338], ["N", 0.6667, 0.8333, 0.4338], ["N", 0.5, 0.0, 0.4338], ["N", 0.6667, 0.3333, 0.4338], ["N", 0.8333, 0.6667, 0.4338], ["N", 0.8333, 0.1667, 0.4338], ["Ga", 0.0, 0.5, 0.3906], ["Ga", 0.1667, 0.8333, 0.3906], ["Ga", 0.0, 0.0, 0.3906], ["Ga", 0.1667, 0.3333, 0.3906], ["Ga", 0.3333, 0.6667, 0.3906], ["Ga", 0.3333, 0.1667, 0.3906], ["Ga", 0.5, 0.5, 0.3906], ["Ga", 0.6667, 0.8333, 0.3906], ["Ga", 0.5, 0.0, 0.3906], ["Ga", 0.6667, 0.3333, 0.3906], ["Ga", 0.8333, 0.6667, 0.3906], ["Ga", 0.8333, 0.1667, 0.3906], ["N", 0.1667, 0.6667, 0.3764], ["N", 0.3333, 1.0, 0.3764], ["N", 0.1667, 0.1667, 0.3764], ["N", 0.3333, 0.5, 0.3764], ["N", 0.5, 0.8333, 0.3764], ["N", 0.5, 0.3333, 0.3764], ["N", 0.6667, 0.6667, 0.3764], ["N", 0.8333, 1.0, 0.3764], ["N", 0.6667, 0.1667, 0.3764], ["N", 0.8333, 0.5, 0.3764], ["N", 0.0, 0.8333, 0.3764], ["N", 1.0, 0.3333, 0.3764], ["H", 0.3333, 1.0, 0.3539], ["H", 0.1667, 0.1667, 0.3539], ["H", 0.3333, 0.5, 0.3539], ["H", 0.5, 0.8333, 0.3539], ["H", 0.6667, 0.6667, 0.3539], ["H", 0.6667, 0.1667, 0.3539], ["H", 0.8333, 0.5, 0.3539], ["H", 0.0, 0.8333, 0.3539], ["H", 1.0, 0.3333, 0.3539], ["Ga", 0.0019, 0.5037, 0.9965], ["Ga", 0.1646, 0.8401, 0.9999], ["Ga", 0.9952, 0.0086, 0.0037], ["Ga", 0.1625, 0.3334, 0.0114], ["Ga", 0.3365, 0.6774, 0.9988], ["Ga", 0.3337, 0.1719, 0.0006], ["Ga", 0.5063, 0.5037, 0.9985], ["Ga", 0.6681, 0.8391, 0.9993], ["Ga", 0.5021, 0.0057, 0.9999], ["Ga", 0.6692, 0.338, 0.9974], ["Ga", 0.8323, 0.6698, 0.9968], ["Ga", 0.8299, 0.1701, 0.9998], ["N", 0.1673, 0.6725, 0.0129], ["N", 0.3338, 0.0043, 0.014], ["N", 0.168, 0.1692, 0.0171], ["N", 0.3341, 0.5042, 0.0127], ["N", 0.5019, 0.8382, 0.0142], ["N", 0.5024, 0.3367, 0.0136], ["N", 0.6668, 0.6721, 0.0134], ["N", 0.8284, 0.0053, 0.0155], ["N", 0.6666, 0.1724, 0.0141], ["N", 0.8359, 0.5049, 0.0128], ["N", 0.9963, 0.8385, 0.0138], ["N", 0.996, 0.3351, 0.0152], ["Ga", 0.1662, 0.6671, 0.0564], ["Ga", 0.3336, 0.0001, 0.0571], ["Ga", 0.1674, 0.1646, 0.0596], ["Ga", 0.3375, 0.5043, 0.0577], ["Ga", 0.5009, 0.8346, 0.0571], ["Ga", 0.5015, 0.3339, 0.0567], ["Ga", 0.6679, 0.668, 0.0565], ["Ga", 0.8314, 0.0004, 0.058], ["Ga", 0.6661, 0.1678, 0.0569], ["Ga", 0.8333, 0.5007, 0.0559], ["Ga", 0.9986, 0.8322, 0.057], ["Ga", 0.9957, 0.3336, 0.0584], ["N", 0.0, 0.5, 0.0716], ["N", 0.1667, 0.8333, 0.0716], ["N", 0.0, 0.0, 0.0716], ["N", 0.1667, 0.3333, 0.0716], ["N", 0.3333, 0.6667, 0.0716], ["N", 0.3333, 0.1667, 0.0716], ["N", 0.5, 0.5, 0.0716], ["N", 0.6667, 0.8333, 0.0716], ["N", 0.5, 0.0, 0.0716], ["N", 0.6667, 0.3333, 0.0716], ["N", 0.8333, 0.6667, 0.0716], ["N", 0.8333, 0.1667, 0.0716], ["Ga", 0.0, 0.5, 0.1148], ["Ga", 0.1667, 0.8333, 0.1148], ["Ga", 0.0, 0.0, 0.1148], ["Ga", 0.1667, 0.3333, 0.1148], ["Ga", 0.3333, 0.6667, 0.1148], ["Ga", 0.3333, 0.1667, 0.1148], ["Ga", 0.5, 0.5, 0.1148], ["Ga", 0.6667, 0.8333, 0.1148], ["Ga", 0.5, 0.0, 0.1148], ["Ga", 0.6667, 0.3333, 0.1148], ["Ga", 0.8333, 0.6667, 0.1148], ["Ga", 0.8333, 0.1667, 0.1148], ["N", 0.1667, 0.6667, 0.129], ["N", 0.3333, 1.0, 0.129], ["N", 0.1667, 0.1667, 0.129], ["N", 0.3333, 0.5, 0.129], ["N", 0.5, 0.8333, 0.129], ["N", 0.5, 0.3333, 0.129], ["N", 0.6667, 0.6667, 0.129], ["N", 0.8333, 1.0, 0.129], ["N", 0.6667, 0.1667, 0.129], ["N", 0.8333, 0.5, 0.129], ["N", 0.0, 0.8333, 0.129], ["N", 1.0, 0.3333, 0.129], ["Ga", 0.1667, 0.6667, 0.1722], ["Ga", 0.3333, 1.0, 0.1722], ["Ga", 0.1667, 0.1667, 0.1722], ["Ga", 0.3333, 0.5, 0.1722], ["Ga", 0.5, 0.8333, 0.1722], ["Ga", 0.5, 0.3333, 0.1722], ["Ga", 0.6667, 0.6667, 0.1722], ["Ga", 0.8333, 1.0, 0.1722], ["Ga", 0.6667, 0.1667, 0.1722], ["Ga", 0.8333, 0.5, 0.1722], ["Ga", 0.0, 0.8333, 0.1722], ["Ga", 1.0, 0.3333, 0.1722], ["N", 0.0, 0.5, 0.1864], ["N", 0.1667, 0.8333, 0.1864], ["N", 0.0, 0.0, 0.1864], ["N", 0.1667, 0.3333, 0.1864], ["N", 0.3333, 0.6667, 0.1864], ["N", 0.3333, 0.1667, 0.1864], ["N", 0.5, 0.5, 0.1864], ["N", 0.6667, 0.8333, 0.1864], ["N", 0.5, 0.0, 0.1864], ["N", 0.6667, 0.3333, 0.1864], ["N", 0.8333, 0.6667, 0.1864], ["N", 0.8333, 0.1667, 0.1864], ["Ga", 0.0, 0.5, 0.2296], ["Ga", 0.1667, 0.8333, 0.2296], ["Ga", 0.0, 0.0, 0.2296], ["Ga", 0.1667, 0.3333, 0.2296], ["Ga", 0.3333, 0.6667, 0.2296], ["Ga", 0.3333, 0.1667, 0.2296], ["Ga", 0.5, 0.5, 0.2296], ["Ga", 0.6667, 0.8333, 0.2296], ["Ga", 0.5, 0.0, 0.2296], ["Ga", 0.6667, 0.3333, 0.2296], ["Ga", 0.8333, 0.6667, 0.2296], ["Ga", 0.8333, 0.1667, 0.2296], ["N", 0.1667, 0.6667, 0.2438], ["N", 0.3333, 1.0, 0.2438], ["N", 0.1667, 0.1667, 0.2438], ["N", 0.3333, 0.5, 0.2438], ["N", 0.5, 0.8333, 0.2438], ["N", 0.5, 0.3333, 0.2438], ["N", 0.6667, 0.6667, 0.2438], ["N", 0.8333, 1.0, 0.2438], ["N", 0.6667, 0.1667, 0.2438], ["N", 0.8333, 0.5, 0.2438], ["N", 0.0, 0.8333, 0.2438], ["N", 1.0, 0.3333, 0.2438], ["H", 0.3333, 1.0, 0.2663], ["H", 0.1667, 0.1667, 0.2663], ["H", 0.3333, 0.5, 0.2663], ["H", 0.5, 0.8333, 0.2663], ["H", 0.6667, 0.6667, 0.2663], ["H", 0.6667, 0.1667, 0.2663], ["H", 0.8333, 0.5, 0.2663], ["H", 0.0, 0.8333, 0.2663], ["H", 1.0, 0.3333, 0.2663], ["N", 0.184, 0.4993, 0.7152], ["N", 0.076, 0.8899, 0.851], ["Hf", 0.6835, 0.8233, 0.8701], ["O", 0.1484, 0.8602, 0.9595], ["O", 0.2944, 0.251, 0.8007], ["Hf", 0.7472, 0.6065, 0.8106], ["O", 0.3933, 0.1169, 0.8303], ["Hf", 0.5014, 0.2487, 0.795], ["O", 0.5726, 0.6045, 0.7888], ["N", 0.2746, 0.5239, 0.9002], ["N", 0.9733, 0.1287, 0.722], ["O", 0.6635, 0.9926, 0.7085], ["O", 0.1425, 0.753, 0.7633], ["O", 0.6784, 0.3153, 0.6618], ["Hf", 0.8387, 0.0134, 0.6871], ["O", 0.3776, 0.8854, 0.9074], ["O", 0.8184, 0.1491, 0.6615], ["O", 0.4798, 0.0976, 0.7175], ["N", 0.1548, 0.9916, 0.7169], ["O", 0.7894, 0.4698, 0.9078], ["Hf", 0.2029, 0.0318, 0.8127], ["O", 0.8327, 0.3558, 0.849], ["Hf", 0.6586, 0.541, 0.9285], ["N", 0.3204, 0.066, 0.7724], ["N", 0.5194, 0.4021, 0.8938], ["O", 0.2864, 0.3036, 0.7132], ["Hf", 0.8324, 0.0296, 0.9327], ["N", 0.8329, 0.7184, 0.7643], ["Hf", 0.7835, 0.1551, 0.8667], ["Hf", 0.6156, 0.5328, 0.7491], ["N", 0.9386, 0.2696, 0.8985], ["Hf", 0.8498, 0.3461, 0.8048], ["O", 0.5982, 0.4115, 0.8272], ["O", 0.2486, 0.3884, 0.8517], ["N", 0.5034, 0.5025, 0.6609], ["Hf", 0.1491, 0.3138, 0.8119], ["O", 0.7222, 0.4567, 0.7757], ["Hf", 0.0061, 0.8169, 0.6885], ["O", 0.2208, 0.7893, 0.8262], ["O", 0.4573, 0.3433, 0.7577], ["O", 0.2948, 0.169, 0.961], ["Hf", 0.0665, 0.0315, 0.8748], ["Hf", 0.423, 0.5137, 0.8758], ["O", 0.7081, 0.5165, 0.7127], ["O", 0.6847, 0.879, 0.9587], ["Sr", 0.2578, 0.4263, 0.9461], ["Hf", 0.1703, 0.6473, 0.6885], ["N", 0.6656, 0.8256, 0.6639], ["Hf", 0.6706, 0.3914, 0.869], ["Hf", 0.8358, 0.4833, 0.6847], ["O", 0.1531, 0.8098, 0.6621], ["N", 0.676, 0.9679, 0.9015], ["Hf", 0.4987, 0.8347, 0.6846], ["Hf", 0.8523, 0.3526, 0.9336], ["Hf", 0.1083, 0.4391, 0.8733], ["Hf", 0.3352, 0.4727, 0.6833], ["O", 0.5027, 0.4935, 0.9581], ["Hf", 0.9368, 0.6147, 0.7555], ["Sr", 0.1614, 0.6919, 0.9268], ["Hf", 0.2991, 0.9507, 0.7362], ["Hf", 0.3352, 0.5554, 0.7486], ["Hf", 0.6433, 0.1576, 0.6926], ["O", 0.6267, 0.6778, 0.9024], ["Hf", 0.6634, 0.6511, 0.6837], ["N", 0.9985, 0.6512, 0.7109], ["O", 0.748, 0.9216, 0.7794], ["O", 0.3352, 0.8001, 0.7133], ["O", 0.0018, 0.9968, 0.662], ["O", 0.951, 0.9529, 0.9135], ["O", 0.3232, 0.1461, 0.6595], ["N", 0.379, 0.7006, 0.7814], ["O", 0.6604, 0.9645, 0.8355], ["O", 0.0013, 0.0644, 0.9645], ["Hf", 0.1869, 0.1461, 0.6848], ["N", 0.9248, 0.2138, 0.8157], ["O", 0.1791, 0.3109, 0.6603], ["O", 0.8272, 0.3188, 0.7117], ["O", 0.1024, 0.1289, 0.8357], ["O", 0.7619, 0.7906, 0.8273], ["O", 0.223, 0.0848, 0.9042], ["O", 0.8403, 0.8367, 0.7081], ["O", 0.1148, 0.4859, 0.824], ["O", 0.6223, 0.1858, 0.8798], ["O", 0.6743, 0.336, 0.9565], ["O", 0.656, 0.205, 0.7974], ["Sr", 0.4315, 0.9431, 0.8557], ["O", 0.8113, 0.6628, 0.9571], ["Hf", 0.1883, 0.655, 0.796], ["Hf", 0.2355, 0.1989, 0.7552], ["N", 0.8369, 0.6559, 0.6624], ["O", 0.0766, 0.6015, 0.8791], ["O", 0.9707, 0.4413, 0.7665], ["O", 0.876, 0.0138, 0.8626], ["N", 0.4995, 0.6913, 0.8488], ["Hf", 0.8913, 0.9239, 0.7518], ["Hf", 0.0201, 0.6884, 0.8485], ["Hf", 0.5029, 0.8618, 0.9335], ["O", 0.5142, 0.9938, 0.6611], ["O", 0.9456, 0.6008, 0.807], ["O", 0.0064, 0.505, 0.661], ["N", 0.0424, 0.0372, 0.7821], ["N", 0.5019, 0.6044, 0.7194], ["N", 0.334, 0.6542, 0.6631], ["Hf", 0.8848, 0.0136, 0.8154], ["O", 0.3589, 0.6893, 0.9581], ["Sr", 0.4633, 0.1582, 0.923], ["O", 0.823, 0.1774, 0.9585], ["Hf", 0.0154, 0.3295, 0.7341], ["Hf", 0.5649, 0.77, 0.8062], ["Hf", 0.1247, 0.0097, 0.9421], ["N", 0.0176, 0.4782, 0.9564], ["N", 0.1816, 0.3639, 0.7659], ["O", 0.505, 0.0043, 0.9595], ["O", 0.8111, 0.6041, 0.8545]]}, "definitions": "The barrier for holes is the channel's valence edge less the insulator's, and that for electrons is the insulator's conduction edge less the channel's. By our own rule, the glass's valence edge passes over one filled level for every 20 anions, which in oxides usually puts it 0.2 to 0.7 eV under the highest, and with nitrogen can put it further. Its conduction edge passes over up to as many empty levels that are spread over fewer than ten atoms.", "run_times": ["r²SCAN and HSE06 on the channel's crystal (4 atoms): 11 s on 16 vCPUs (Intel Xeon).", "melt, quench and vibrations of the glass with PET-MAD, 6 runs (106 atoms): 1,792 to 1,857 s each on 4 vCPUs (AMD EPYC).", "r²SCAN relaxation of the glass in the DFT code, 6 runs (106 atoms): 290 to 1,511 s each on 16 vCPUs (AMD EPYC, Intel Xeon).", "levels of the glass in the DFT code, once with HSE06 and twice with dielectric-dependent PBE0, 6 runs (106 atoms): 630 to 1,438 s each on 16 vCPUs (AMD EPYC, Intel Xeon).", "melt and quench of the insulator on the channel with PET-MAD, 10 runs (282 atoms): 533 to 1,415 s each on 16 vCPUs (AMD EPYC, Intel Xeon).", "r²SCAN relaxation of the stack in the DFT code, 10 runs (372 atoms): 473 to 974 s each on 16 vCPUs (AMD EPYC, Intel Xeon)."]}